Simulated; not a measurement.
{"step": "SiCl4* → SiCl3* + Cl*", "covered_by": "CO*, 4 in the cell, or 3.6 a nm²", "face": "CoSi₂(111)", "about": "Part of a network of reactions for the thermal atomic layer deposition of CoSi2 on itself. The slab was cut from the crystal at rev-vdW-DF2's lattice (a = 5.349 Å), and is 10.7 Å thick, with its lowest 50% of atoms held and Si outermost. In rev-vdW-DF2 it had the lowest surface energy of 18 endings of 9 low-index faces that aren't polar, each in its smallest cell, at chemical potentials midway between those of the film's equilibria with its two neighbouring solids. In rev-vdW-DF2's tests of this slab with Cl, CO and an adatom, a finer k-mesh than the energies' moved an energy of adsorption by up to 0.02 eV (1.6%), a wider cell (where the site was the same) by 0.01 eV (1.2%), and more held layers by 0.09 eV (7.5%), where the percentages are of those energies' mean size.", "method": "Plane-wave PAW DFT in our DFT code. rev-vdW-DF2 made the structures and vibrations, from starts that learned potentials proposed, and r²SCAN+rVV10, optB88-vdW and RPBE are single points on those structures. optB88-vdW is close kin to rev-vdW-DF2, so their agreement shows little. RPBE has no dispersion, so it binds large fragments too weakly, to the slab and to each other. A star marks what is adsorbed. Energies are electronic, with no zero-point energy unless they say so. PET-MAD ran with D3 dispersion. The slab is Co36Si72, with its lowest 54 atoms held, in a cell of 1.12 nm² by 30 Å, with a dipole correction. Its k-mesh is 2×2 shifted for structures and 3×3 shifted for energies, which are extrapolated from a Gaussian smearing of 0.2 eV. Each energy had a search for lower electronic states. rev-vdW-DF2's also tested for a magnet, and the other methods have spin only where it found one. In a bond or a structure the slab's atoms are marked (s) and the layer's (l), and z is from the slab's highest atom under the layer alone. Atoms count as bonded within 1.22 times the sum of their covalent radii plus 0.1 Å, and hollows of different stacking aren't told apart. Wavenumbers are with the slab held still, so by the reduced mass the stretch of a bond to one of its atoms is too low, by up to about half where that atom is much the lighter. The layer is held still too, so the stretch of a heavy atom's bond to one of its light atoms can be several times too low. The layer's copies are spectators, and whatever the equation names is added to them. Every structure has that same count, which stay whole on the slab but are arranged anew, and its energy is taken against the layer alone, as its own search arranged it, which needn't be the lowest way. What is added can squeeze the spectators into the rest of a small cell, which can cost more than on a wide face at this coverage. Only a metal atom that is added, bare or in a complex, may bond to spectators, and not if one of its ligands is their like. Any other bond to one counts as another species, and so as another step. Whether such a layer would form, or last at a process's temperature, isn't tested here. Each reactant and product is at its lowest found, in a cell of its own with the whole layer. But SiCl4* was sought by landing the free molecule, so a lower form may lie behind a barrier. A path may pass through such a form, and the values still count from the given one.", "the_layer_alone_in_rev-vdW-DF2": {"copies_by_their_bonds": {"C to 1 Co": 4}}, "search": "The learned potential PET-MAD began 18 scans and 40 guesses with the bonds half made, tried tops in 112 further arrangements of the spectators, and refined the lowest. DFT tried 2 of its lowest paths, and a lower one may exist. Moves between sites, of the spectators too, are taken to be faster than the step.", "known_errors": ["Against 15 barriers of small molecules on Ru, Rh, Ir and NiAl, derived from measurements (three are those of functionals that match molecular beams, one of them RPBE), the mean absolute error was 0.41 eV (46% of the mean size) in rev-vdW-DF2, 0.50 (55%) in r²SCAN+rVV10, 0.35 (39%) in optB88-vdW and 0.16 (18%) in RPBE. On average rev-vdW-DF2 put the 7 from the gas 0.56 eV (77%) too low, the 5 splittings on the surface 0.29 eV (31%) too low and the 3 recombinations 0.28 eV (22%) too high. In rev-vdW-DF2, 29 differences between them of over 0.2 eV (0.87 on average) were 58% off, and 86% had the right sign. So rev-vdW-DF2 missed our pass mark (0.2 eV and 25%, with differences under 50% off and 85% right in sign). RPBE met it. Trends between faces are barely tested. No measured case had a halogen, a precursor or a large ligand, or was on Mo or a silicide.", "That check is of clean faces. Among spectators only two values were checked, water's binding among O on Ru and CO's barrier to burning among O on Rh (with 0.44 of a layer, against the measured 0.5), and the mean absolute error was 0.18 eV (20% of the mean size) in rev-vdW-DF2, 0.33 (37%) in r²SCAN+rVV10, 0.18 (21%) in optB88-vdW and 0.27 (30%) in RPBE. These are too few for a pass.", "A lower arrangement may exist. A fragment that is no step's reactant has seldom had such a start.", "Of 161 random states and tops on covered faces, a search twice as long from another seed found one lower by over 0.1 eV for 29 (18%), by 1.12 eV at most, and only a higher one for 25. It found one for 1 of the 2 that had none.", "In 14 random cases with no spin in the narrower cells, VASP's r²SCAN+rVV10 gave the saddles' heights over their two ends within 0.008 eV of this program's on average (1.0% of their mean size), and 0.04 eV at worst."], "outcome": "The top is a saddle that was converged on DFT's forces, with a negative curvature along its mode. DFT relaxations from its two sides gave the structures before and after it. Those could stop at 0.05 eV/Å, so either may be a shelf and no true minimum.", "top_above_the_reactants_eV": {"covered": {"rev-vdW-DF2": 1.24, "r²SCAN+rVV10": 1.43, "optB88-vdW": 1.27, "RPBE": 1.68, "range": "0.44 eV, 31% of their mean size (0.19 eV without RPBE)"}, "clean": {"rev-vdW-DF2": 1.06, "r²SCAN+rVV10": 1.06, "optB88-vdW": 1.14, "RPBE": 1.4}}, "top_above_the_free_molecule_eV": {"covered": {"rev-vdW-DF2": 0.78, "r²SCAN+rVV10": 0.93, "optB88-vdW": 0.65, "RPBE": 2.03, "range": "1.38 eV, 126% of their mean size (0.28 eV without RPBE)", "signs": "agree"}, "clean": {"rev-vdW-DF2": 0.66, "r²SCAN+rVV10": 0.64, "optB88-vdW": 0.63, "RPBE": 1.62}}, "rise_of_the_top_from_the_clean_face_eV": {"rev-vdW-DF2": 0.12, "r²SCAN+rVV10": 0.28, "optB88-vdW": 0.02, "RPBE": 0.41, "range": "0.39 eV, 188% of their mean size (0.26 eV without RPBE)", "signs": "too near zero to tell"}, "rates": {"about": "By transition-state theory, at kT/h over the highest in free energy of the top and the two sides, with no tunnelling, diffusion or count of equivalent paths. Where two fragments meet, a constant is per site, and is to be multiplied by both coverages. The adsorbate's atoms vibrate harmonically on a rigid slab, with imaginary modes and those under 50 cm⁻¹ raised to that, which understates the entropy of what is loosely bound. They leave out the layer's own vibrations and the entropy of its arrangements. The products apart have no energy here, so no rise to them is counted.", "°C": [200, 300, 400], "forward": {"rev-vdW-DF2_zero_point_change_to_the_top_eV": -0.03, "rev-vdW-DF2_prefactor_over_the_top_at_300_°C_per_s": "2.5e+12", "log10_rate_constant_per_s": {"rev-vdW-DF2": [-0.5, 1.8, 3.4], "r²SCAN+rVV10": [-2.5, 0.2, 2.0], "optB88-vdW": [-0.8, 1.5, 3.2], "RPBE": [-5.1, -2.0, 0.1], "range": [4.6, 3.8, 3.3], "range_without_RPBE": [2.0, 1.6, 1.4]}}, "from_the_gas": {"about": "Of an ideal gas that is trapped at every collision, and then either leaves or takes this step, on 15 sites a nm². It assumes a free way to where the path begins, which may be a ready hole in the layer, so the real chance may be orders of magnitude lower.", "collisions_per_site_and_s_at_10_Pa": [6200.0, 5600.0, 5200.0], "log10_chance_per_collision_if_the_way_in_is_free": {"rev-vdW-DF2": [-11.9, -10.3, -9.1], "r²SCAN+rVV10": [-13.5, -11.6, -10.2], "optB88-vdW": [-10.6, -9.2, -8.2], "RPBE": [-25.3, -21.3, -18.5], "range": [14.7, 12.1, 10.3], "range_without_RPBE": [2.9, 2.4, 2.0]}}}, "in_rev-vdW-DF2": {"apart": {"SiCl4*": "it lies clear of the slab", "Cl*": "Cl to 1 Si"}, "along_the_path": {"before": {"eV_against_the_top_on_the_structures_mesh": -1.22, "parting_Si2–Cl3_Å": 2.04, "bonded": "it lies clear of the slab"}, "top": {"eV_against_the_top_on_the_structures_mesh": 0.0, "parting_Si2–Cl3_Å": 2.38, "bonded": "Cl to 1 Si"}, "after": {"eV_against_the_top_on_the_structures_mesh": -1.28, "parting_Si2–Cl3_Å": 3.66, "bonded": "Si to 1 Si; Cl to 1 Si"}}, "at_the_top": {"bonds_to_the_slab_Å": {"Cl3–Si(s)": [2.33]}, "own_bonds_Å": {"Cl1–Si2": 2.06, "Si2–Cl3": 2.38, "Si2–Cl4": 2.09, "Si2–Cl5": 2.07}, "bader_charge_e": -0.36, "bader_charges_e": {"Cl1": -0.69, "Si2": 2.35, "Cl3": -0.64, "Cl4": -0.69, "Cl5": -0.7}, "work_function_eV": {"the_layer_alone": 5.38, "with_it": 5.42}, "wavenumbers_cm-1": "145i 36 45 50 63 79 119 131 164 189 198 243 410 497 541", "to_the_nearest_spectators_Å": ["Cl3–C(l) 3.30", "Cl4–O(l) 3.33", "Si2–O(l) 3.45"], "structure_Å": "Cl1 0.00 0.00 4.92; Si2 -0.18 0.92 3.09; Cl3 1.52 -0.51 2.24; Cl4 -2.19 1.48 3.12; Cl5 0.92 2.67 3.12; Si(s) 2.12 -0.02 0.04; C(l) 4.22 1.22 1.46; O(l) -1.65 4.72 2.60; O(l) -1.59 -2.19 2.62"}}, "notes": ["In RPBE the reactant lies above the free molecule at this structure, so barriers and rates from that state mean little there."], "run_times": ["a search for a fragment's layers with the learned potential PET-MAD (144 atoms): 5,457 s on 16 vCPUs (AMD EPYC).", "anneals by molecular dynamics, and relaxations with a learned potential, and not DFT (116 atoms): 148 s on one shared H100.", "relaxations with a learned potential, and not DFT (116 atoms): 1 s on one shared H100.", "rev-vdW-DF2 relaxation of a slab in our DFT code, 3 runs (116 atoms): 117 to 134 s each on 16 vCPUs (AMD EPYC).", "rev-vdW-DF2 single point on a slab in our DFT code, with a search for lower electronic states, 4 runs (116 to 121 atoms): 44 to 869 s each on 16 vCPUs (AMD EPYC, Intel Xeon).", "a search for a fragment's poses with the learned potential PET-MAD (113 atoms): 626 s on 16 vCPUs (AMD EPYC).", "a search for a step's saddles with the learned potential PET-MAD, 2 runs (113 to 121 atoms): 2,209 to 2,436 s each on 16 vCPUs (AMD EPYC).", "a search for a fragment's poses among spectators with the learned potential PET-MAD (121 atoms): 408 s on 16 vCPUs (Intel Xeon).", "rev-vdW-DF2 search for a saddle and its ends in our DFT code, with the learned potential PET-MAD choosing the steps (121 atoms): 722 s on 16 vCPUs (AMD EPYC).", "r²SCAN+rVV10 single point on a slab in our DFT code, with a search for lower electronic states, 2 runs (116 to 121 atoms): 191 to 807 s each on 16 vCPUs (AMD EPYC, Intel Xeon).", "optB88-vdW single point on a slab in our DFT code, with a search for lower electronic states, 2 runs (116 to 121 atoms): 160 to 184 s each on 16 vCPUs (AMD EPYC, Intel Xeon).", "RPBE single point on a slab in our DFT code, with a search for lower electronic states, 2 runs (116 to 121 atoms): 39 to 62 s each on 16 vCPUs (AMD EPYC).", "rev-vdW-DF2 force constants of an adsorbate by finite differences in our DFT code (121 atoms): 758 s on 16 vCPUs (Intel Xeon)."]}